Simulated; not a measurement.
{"formula": "Rb2CrCl4", "space_group": "I4/mmm", "property": "electric field gradients and quadrupole couplings", "method": {"name": "r²SCAN+U+rVV10 (U = 1 eV on Cr)", "program": "dft", "known_error": "In our tests on 74 crystals, none a known magnet or with a U, 83 quadrupole couplings lay typically 10% from the measured ones, but small ones can be far off, and in four salts with nearly degenerate d orbitals Fe's Mössbauer splittings were mostly 1.6 to 3 times too large."}, "notes": ["The gradients are for atoms at rest. Vzz is the tensor's principal value of largest size. A coupling is the size of eQVzz/h, for the isotope's tabulated quadrupole moment Q (Stone, IAEA, INDC(NDS)-0833, 2021). A site's number counts its element's sites in the structure's order.", "The gradients are those of the magnetic state, whose order, uneven filling of the orbitals or slight distortion can give a site a gradient or an asymmetry that the structure's symmetry forbids. Where it makes a site's atoms differ, the largest is given. An NQR line leaves out the hyperfine field of that order, which would split it.", "The remaining notes are on the crystal's structure and ground state.", "r²SCAN+U+rVV10 can choose the wrong magnetic order, or give one to a crystal that really has none."], "caution": "Some of these results are doubtful; see the notes after them.", "values": {"sites": {"Rb": {"Vzz_1e21_V_per_m2": -0.88, "asymmetry": 0.0, "isotope": "87Rb", "quadrupole_coupling_size_MHz": 2.83, "highest_NQR_line_MHz": 1.41}, "Cr": {"Vzz_1e21_V_per_m2": 4.17, "asymmetry": 0.0, "isotope": "53Cr", "quadrupole_coupling_size_MHz": 15.1, "highest_NQR_line_MHz": 7.56}, "Cl1": {"Vzz_1e21_V_per_m2": 10.8, "asymmetry": 0.13, "Vzz_axis": "at right angles to c (towards a neighbouring Cr)", "isotope": "35Cl", "quadrupole_coupling_size_MHz": 21.4, "highest_NQR_line_MHz": 10.7}, "Cl2": {"Vzz_1e21_V_per_m2": 7.31, "asymmetry": 0.0, "Vzz_axis": "along c (towards a neighbouring Cr)", "isotope": "35Cl", "quadrupole_coupling_size_MHz": 14.4, "highest_NQR_line_MHz": 7.22}}}, "structure": {"cell": {"a": 5.009, "c": 15.768}, "sites": [["Rb", "4e", 0, 0, 0.36], ["Cr", "2a", 0, 0, 0], ["Cl", "4c", 0, 0.5, 0], ["Cl", "4e", 0, 0, 0.1547]], "relaxed_in": "r²SCAN+U+rVV10 (U = 1 eV on Cr)", "starting_structure": "a calculated one from the Materials Project"}, "ground_state": {"method": "r²SCAN+U+rVV10", "program": "dft", "energy_above_hull_meV_per_atom": 11, "magnetic_order": "ferromagnetic", "kind_of_order_is_decided_in_this_method": false}, "notes_on_the_results": {"notes": ["By Löwdin's projections, Cl1's p orbital along the axis of Vzz holds 1.77 electrons, and the two across it 1.94 each on average; Cl2's p orbital along the axis of Vzz holds 1.81 electrons, and the two across it 1.94 each on average. These counts move charge from anions to cations, so they compare only between sites with like neighbours, and to about 0.03 electron. In our tests an imbalance of under 0.2 electron followed the gradient poorly.", "At Rb and Cr, a coarser mesh of k-points may change the gradient by up to a quarter, or by 0.04 × 10²¹ V/m² where it is small.", "The remaining notes are on the crystal's structure and ground state.", "The crystal lies 11 meV per atom above another structure of this formula, one from the Materials Project in space group Cmce.", "The magnetic order is undecided, since the lowest states are too close to rank with confidence.", "The Cr ions lie on a symmetry axis and, by a rough count from the net moment, may have their d level partly filled, and no run started from a Jahn–Teller distortion that alternates from ion to ion. So r²SCAN+U+rVV10 could have missed a gap that needs such a distortion, or an order of the orbitals or charges.", "The electrons with a U may settle in several states, and this is the lowest that a search found in this cell.", "The crystal comes out as a metal with its U, which suits insulators: a U favours moments, and an order of charges or orbitals that would open a gap can be missed."]}, "run_times": {"this_property": ["r²SCAN+U+rVV10 single point with electric field gradients, 2 runs (7 atoms, spin-polarised): 19 s (972 k-points) and 25 s (2,048 k-points) on 16 vCPUs (AMD EPYC).", "r²SCAN+U+rVV10 single point (7 atoms, 512 k-points, spin-polarised): 20 s on 16 vCPUs (AMD EPYC).", "Together these used 17 vCPU-minutes."]}}